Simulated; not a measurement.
{"film": "RuAl", "face": "RuAl(100)", "precursor": "RuCp2", "co_reactants": ["Al(N(CH3)2)3", "H2"], "abbreviations": {"CpH": "cyclopentadiene, C5H6", "Cp": "cyclopentadienyl, C5H5"}, "about": "A calculated cycle of thermal atomic layer deposition (ALD), in growth on one face of the film itself, so it says nothing of nucleation on another material. Its values are calculated, and use a measurement only where they say so. The precursor and the process may never have been tried, and volatility wasn't calculated. * marks an adsorbed species, (g) a gas and (s) a solid. Formulas show which atoms are joined, and no multiple bonds.", "caveat": "In rev-vdW-DF2's tests of this slab with Cl, CO and an adatom, a finer k-mesh than the energies' moved an energy of adsorption by up to 0.02 eV (0.9%), a wider cell (where the site was the same) by 0.02 eV (0.9%), and more held layers by 0.02 eV (1.2%), where the percentages are of those energies' mean size.", "series": ["Thermal ALD on RuAl(100) with Al(N(CH3)2)3 and then H2, in which the metal's precursor changes", "Thermal ALD on RuAl(100) from RuCp2, in which the co-reactant changes", "Thermal ALD from RuCp2 and Al(N(CH3)2)3 and then H2, in which the film or its face changes"], "conditions": "RuCp2 at 10 Pa for 2 s, then Al(N(CH3)2)3 at 100 Pa for 10 s, then H2 at 100 Pa for 10 s, each followed by 5 s in vacuum. Single Al(N(CH3)2)3 units are in equilibrium with larger molecules, which are taken to land as such units with no barrier.", "method": {"slab": "The slab was cut from the crystal at rev-vdW-DF2's lattice (a = 2.993 Å), and is 8.8 Å thick, with its lowest 57% of atoms held and Al outermost. In rev-vdW-DF2 it had the lowest surface energy of 8 endings of 5 low-index faces that aren't polar, each in its smallest cell, at chemical potentials midway between those of the film's equilibria with its two neighbouring solids.", "dft": "Plane-wave PAW DFT in our DFT code. Each adsorbed fragment and each step was calculated alone on a slab about 11 to 14 Å wide. Learned potentials proposed poses and paths, and rev-vdW-DF2 gave the structures and the adsorbates' harmonic vibrations. r²SCAN+rVV10, optB88-vdW and RPBE are single points on those. optB88-vdW is close kin to rev-vdW-DF2, so their agreement shows little. RPBE has no dispersion, and can leave a molecule unbound on those structures, which acts as a false barrier to its landing, so its kinetics means little for bulky precursors.", "network": "The steps were listed by rule: the loss of each ligand, the scissions of small fragments, chosen transfers of H and of ligands, and the ways to volatile products. A step outside that list may be faster. A metal complex or silane that any of our cycles doses is taken only in the pose in which it lands, even where a step makes it on the face. Some have a form that is lower by 0.2 to about 2 eV, so such a step can be far too slow. A larger ligand breaks down only by the one or two routes that a rough search with the learned potential PET-MAD found easiest, and takes H in one order. That choice matters: for one Ru precursor, adding other cycles' carbon fragments cut the growth 7 to 600 times, and the precursor's own deposition thousands of times. The co-reactant by itself runs on all this cycle's steps, which depend on the precursor's ligands, so its own deposit, and whether growth counts as self-limited, can differ greatly between cycles on one face.", "rates": "Harmonic transition-state theory, on the adsorbates' own modes less a saddle's lowest, with those under 50 cm⁻¹ raised to that, and ideal gases with their full entropy. There's no tunnelling, and equivalent paths count once. Diffusion and a molecule's landing in its adsorbed state are assumed to have no barrier. An atom joins or leaves a solid, with no barrier, as a bare adatom. On a flat face a lone one usually lies well above the solid, so the last ligand may leave more easily at a real step or island. A metal atom can also do so with one of the face's O, as at a kink, and in a further run with one halogen. Either can give etching, which may or may not be real. Where DFT's layers of a compound film's own elements, or of Al or Zn, gather into islands, atoms also pass straight between those and the solids, which can speed etching as well as growth, though a step's values are a lone adatom's. Other atoms first have to leave theirs.", "simulation": "Our own mean-field rate equations, with 15 sites a nm² and nothing fitted to measurements, ran from the clean face for up to 100 cycles. Residues can go on building up for thousands, so even a growth that isn't marked as still changing may later fall, or stop. By-products never return, one with a metal, Si or B but no C or H leaves no faster than its vapour pressure in that functional allows (where it isn't also a reactant, and the calculated solids and 100 Pa of O2 can make it up; RPBE's is often many powers of ten above the others', and can give false etching), and the face keeps its structure. In a cycle, residues stay on top and block the face, and a solid that their chemical potentials favour is only noted. The precursor was also run by itself, on the steps that all its cycles on this face share, and once more with its metal's carbides, nitrides, oxides and phosphides free to grow and one atomic layer of the film within reach. Any carbon of its own can also become graphite, with no barrier, in a third such run, and in no other. In those three its own O, and its N except on a nitride, are crowded as its other fragments are. No other solid has a surface of its own, so the model can miss the growth of an oxide that ends a real window. The cycles ended sooner only where they repeated exactly, or were very slow to integrate. Any others are marked as still changing if their deposit varied by over 5% plus 0.005 atoms a nm² in the last 30, unless they swing. A swing's mean can depend on the time steps. The metal and each calculated compound of the film's two elements can grow, with no barrier to nucleation or to mixing, though a bare metal atom reaches a compound only through its pure solid, and one atomic layer of the earlier film can react in each cycle, or in the whole of a reactant's run by itself. Many windows rest on that depth. Bare foreign adatoms that are under 1e-20 a site name no solid, unless the face also holds islands of them, or bare carbon chains.", "crowding": "A fragment's binding weakens as in DFT's layers of it, or of one with the same two or more atoms other than H, and steeply beyond the densest, which a small cell can make too sharp for a large ligand. Any other, and NH3, is raised by the layer's spreading pressure times its van der Waals footprint, and if it's volatile by at most its binding. Any attraction in DFT's layers is left out, unless single atoms gather into islands. A gas with a calculated vapour pressure counts as volatile above 1e-4 Pa, a sharp switch that can itself start or stop the growth. Only this cycle's own layers lend their curves, so another cycle on this face may crowd the same fragment differently. A molecule that may lie on top of the layer takes almost no room, so one that evaporates slowly can pile up past a layer. A metal complex's saddle is raised as its reactants are, and any other by the mean of its two sides. There are no hydrogen bonds between unlike species, so NH3 and H2O are hindered too much. In 5678 of our rev-vdW-DF2 calculations of a fragment or a saddle in a layer of another, made after this rule was chosen, the mean rise was 0.52 eV, and 0.80 eV by this rule, whose mean error was 0.50 eV (77% of the rises' mean size). 40% of those layers were of O, CO, Cl or F, and 75% on pure metals. A full layer can jam, since a step's products need their whole size in it, which can give a false lack of growth. Growth can be very sensitive to those sizes: making one residue 7% smaller cut one cycle's a hundredfold, and giving fragments that differ only in H their own sizes, in place of one, moved some onsets by over 200 K, in several functionals alike. The model also assumes that H crowds only H, that bare metal atoms crowd only each other, that a co-reactant's own O, N, halogen, Si, B, Al or Zn species crowd only each other (but for O beside a halide or oxide precursor), and that all the rest crowd each other. In DFT's layers those groups do crowd each other. The assumption stands in for a real layer's defects and for reactions on top of it, so the groups' amounts can add up to more than a real face holds. One further run has a single group. Where a layer was calculated in two cells, and its lone fragment binds more strongly in the wider one than in the narrower, that gain is left out, as is any smaller repulsion."}, "checks_against_measurements": ["This model missed our pass mark against published processes (70% of each outcome right, and temperatures within 50 K, better than guessing their median and 75% in order). So did an earlier version, whose cases guided its changes. It ran at its own doses, on flat faces, and is fitted to no case, but wasn't built blind to any. Growth counted, self-limited or not, at any temperature that the paper tried, unless one foreign solid stayed favoured. The figures are rev-vdW-DF2's. Its new cases are too few for a pass. Of 6 processes that grew the metal, it grew it in 3, but all of those are just old cases with one more dose. In 6 that grew an oxide or a nitride, it grew no metal, but nothing else either. For 7 precursors, its temperatures of decomposition were a mean 219 K from the published ones (42% of the absolute temperature; +162 K with its sign), or 120 K (23%; +40 K) if their carbon can become graphite, against 85 K for guessing their median. Many of the published ones are only upper bounds, and one is disputed. On the old cases, which are no test of the changes, it grew the metal in 19 of the 24 that did (RPBE in 4, and rev-vdW-DF2 in 2 if every adsorbate crowds every other), and wrongly in 3 of the 11 that didn't. It was off by 78 K (16%; +58 K) in 18 lowest reported temperatures of growth, against 47 K for guessing, and by 267 K (50%; +255 K) in 8 of decomposition, or 126 K (24%; +37 K) with graphite, against 86 K. Temperatures outside 50 to 650 °C count as those ends, and without graphite 9 of the 15 precursors didn't decompose below 650 °C. Most of the processes that grew the metal burn the ligands of Ru, Rh or Ir, and none confirms the model's growth from a chloride, or of a silicide or an aluminide.", "Against the tabulated enthalpies of 26 whole reactions of 12 precursors (halides, carbonyls and RuO₄), for each molecule of precursor, the mean absolute error was 1.57 eV (47% of the mean size) in rev-vdW-DF2, 1.59 (47%) in r²SCAN+rVV10, 1.94 (57%) in optB88-vdW and 1.76 (52%) in RPBE. Every one was too far uphill in every method, so the methods' spread doesn't show this error. VASP repeated three of them in all but RPBE, and was a further 0.05 to 0.36 eV uphill (2% to 13% of the error). In rev-vdW-DF2, 93 differences between them of over 0.3 eV (5.1 on average) were 15% off, and 95% had the right sign. So rev-vdW-DF2 missed our pass mark (0.5 eV and 15%). For 3 that burn two precursors' ligands, the mean absolute error was 5.53 eV (8.9% of the mean size) in rev-vdW-DF2, 4.46 (7.1%) in r²SCAN+rVV10, 5.67 (9.1%) in optB88-vdW and 4.88 (7.8%) in RPBE. So rev-vdW-DF2 missed our pass mark (the same).", "Against 15 barriers of small molecules on Ru, Rh, Ir and NiAl, derived from measurements (three are those of functionals that match molecular beams, one of them RPBE), the mean absolute error was 0.41 eV (46% of the mean size) in rev-vdW-DF2, 0.50 (55%) in r²SCAN+rVV10, 0.35 (39%) in optB88-vdW and 0.16 (18%) in RPBE. On average rev-vdW-DF2 put the 7 from the gas 0.56 eV (77%) too low, the 5 splittings on the surface 0.29 eV (31%) too low and the 3 recombinations 0.28 eV (22%) too high. In rev-vdW-DF2, 29 differences between them of over 0.2 eV (0.87 on average) were 58% off, and 86% had the right sign. So rev-vdW-DF2 missed our pass mark (0.2 eV and 25%, with differences under 50% off and 85% right in sign). RPBE met it. Trends between faces are barely tested. No measured case had a halogen, a precursor or a large ligand, or was on Mo or a silicide.", "Against 9 binding energies of H, O and small molecules on Ru, Rh and Ir, derived from measurements, the mean absolute error was 0.33 eV (29% of the mean size) in rev-vdW-DF2, 0.49 (43%) in r²SCAN+rVV10, 0.33 (29%) in optB88-vdW and 0.29 (25%) in RPBE. In rev-vdW-DF2, all of them were too strong. RPBE's error is mostly that of NH₃ and two alkanes, which it binds too weakly or not at all. In rev-vdW-DF2, 7 differences between them of over 0.2 eV (0.61 on average) were 25% off, and 100% had the right sign. So rev-vdW-DF2 missed our pass mark (0.2 eV and 25%, with differences under 50% off and 85% right in sign). Trends between faces are barely tested. No measured case had a halogen, a precursor or a large ligand, or was on Mo or a compound."], "this_network": {"fragments": 76, "steps": {"with a saddle": 112, "with no saddle on their lowest proposed path": 1, "with an estimated top": 1}, "layers": 16}, "how_steps_are_given": "Each functional's list is the reaction energy and the barrier (electronic, in eV), and log10 of the rate constant per second at 200, 300 and 400 °C. All are for the bare face, and count from reactants that lie apart, so crowding changes them. A rate is the constant times each reactant's coverage, and a landing's is for one site at its dose's pressure. The bonds and the prefactor are rev-vdW-DF2's, and the prefactor goes with the electronic barrier at 300 °C. The lists of fastest steps rank only scissions, chosen transfers and desorption, and not additions or most other reverse steps, which may be faster.", "cycle": {"simulation": "rev-vdW-DF2's at 400 °C", "outcome": "the cycles deposit an excess of the co-reactant's metal, with solid C favoured; the co-reactant by itself, from the clean face, goes on depositing its own metal", "route": "A closed route for one unit of film, which doesn't run at any useful rate. It's pieced together from the commonest steps in any of that simulation's cycles, with a preference for taking up a co-reactant and for ordinary by-products. On balance this route takes up no H2.", "net": {"reaction": "RuCp2(g) + 1/2 [Al(N(CH3)2)3]2(g) → RuAl(s) + 2 CpH(g) + 3 CH3NCH2(g) + 1/2 H2(g)", "electronic energy, and free energy at 200, 300 and 400 °C with each gas at 1 bar, in eV": {"rev-vdW-DF2": [4.09, 0.36, -0.32, -1.0], "r²SCAN+rVV10": [4.6, 0.86, 0.18, -0.5], "optB88-vdW": [4.23, 0.5, -0.19, -0.87], "RPBE": [2.69, -1.04, -1.73, -2.41]}, "agreement": "The functionals disagree on the sign at 300 °C, where they differ by up to 1.91 eV, or 316% of its mean size.", "by_other_methods": {"about": "Enthalpy at 298 K, partly from measurement. The gases and the solid's free atoms are in each method, in Gaussians, with rev-vdW-DF2's vibrations. The atoms condense by their elements' measured enthalpies of sublimation (CRC Handbook, 2000), and a compound forms from its elements in rev-vdW-DF2. It has no spin–orbit coupling, whose lowering of a heavy atom would put deposition further downhill. No rate or simulation uses it. Against the tabulated enthalpies of 12 reductions of gaseous halides and oxides by H₂, the mean absolute error was 0.46 eV (20% of the mean size) in ωB97M-V, 0.55 (23%) in ωB97M(2) and 0.35 (15%) in CCSD(T). So ωB97M-V missed our pass mark (0.5 eV and 15%). On the 26 reactions by which the slabs' methods were checked, the mean absolute error was 0.72 eV (21% of the mean size) in ωB97M-V, 0.85 (25%) in ωB97M(2) and 0.32 (9.4%) in CCSD(T). On the 3 that burn ligands, the mean absolute error was 1.68 eV (2.7% of the mean size) in ωB97M-V, 1.68 (2.7%) in ωB97M(2) and 0.32 (2.1%) in CCSD(T) (on the 1 that gave a value). No scored case had Rh or Ir.", "enthalpy_at_25_°C_eV": {"ωB97M-V": 4.18, "ωB97M(2)": 4.86}}}, "doses": [{"dose": "RuCp2", "sum": "1/5 RuAl6(s) + RuCp2(g) → 6/5 RuAl(s) + CpH(g) + cyclo[CCCHCHCH]* + 1/2 H2(g)", "steps": [{"step": "RuCp2(g) → RuCp2*", "rev-vdW-DF2": [-0.54, 0.0, 3.7, 3.7, 3.6], "r²SCAN+rVV10": [-0.59, 0.0, 3.7, 3.7, 3.6], "optB88-vdW": [-0.62, 0.0, 3.7, 3.7, 3.6], "RPBE": [0.17, 0.17, -1.6, -1.0, -0.6]}, {"step": "RuCp2* → Ru(cyclo[CCHCHCHCH])(Cp)* + H*", "rev-vdW-DF2": [-1.51, 0.97, 3.4, 4.9, 6.0], "r²SCAN+rVV10": [-1.16, 1.03, 2.7, 4.4, 5.6], "optB88-vdW": [-1.61, 0.99, 3.2, 4.8, 5.9], "RPBE": [-0.8, 1.3, -0.1, 2.0, 3.6], "bonds_at_the_saddle": "C–H 1.74 Å", "log10_prefactor": 13.4}, {"step": "Ru(cyclo[CCHCHCHCH])(Cp)* → Ru(Cp)* + cyclo[CCHCHCHCH]*", "rev-vdW-DF2": [0.02, 0.68, 6.0, 7.3, 8.1], "r²SCAN+rVV10": [0.15, 0.73, 5.5, 6.8, 7.7], "optB88-vdW": [-0.06, 0.63, 6.6, 7.7, 8.5], "RPBE": [-0.24, 0.59, 7.0, 8.1, 8.8], "bonds_at_the_saddle": "Ru–C 3.15 Å", "log10_prefactor": 13.2}, {"step": "Ru(Cp)* → Ru* + (Cp)*", "note": "Its lowest proposed path only rose, with no saddle, so the barrier is a lower bound for that path.", "rev-vdW-DF2": [-2.0, 0.8, 2.7], "r²SCAN+rVV10": [1.77, 1.77, -5.0, -1.7, 0.6], "optB88-vdW": [1.34, 1.34, -0.5, 1.8, 3.5], "RPBE": [1.42, 1.42, -1.9, 0.7, 2.5], "log10_prefactor": 13.9}, {"step": "cyclo[CCHCHCHCH]* → cyclo[CCCHCHCH]* + H*", "rev-vdW-DF2": [-0.01, 1.63, -3.2, -0.4, 1.6], "r²SCAN+rVV10": [0.02, 1.61, -2.9, -0.2, 1.7], "optB88-vdW": [-0.06, 1.69, -3.8, -0.9, 1.1], "RPBE": [0.09, 1.88, -5.8, -2.6, -0.3], "bonds_at_the_saddle": "C–H 1.83 Å", "log10_prefactor": 13.9}, {"step": "(Cp)* + H* → CpH*", "rev-vdW-DF2": [-0.05, 0.77, 3.9, 5.2, 6.2], "r²SCAN+rVV10": [-0.12, 0.79, 3.7, 5.1, 6.1], "optB88-vdW": [-0.01, 0.77, 3.8, 5.2, 6.2], "RPBE": [0.07, 0.85, 3.0, 4.5, 5.6], "bonds_at_the_saddle": "C–H 1.69 Å", "log10_prefactor": 12.0}, {"step": "CpH* → CpH(g)", "rev-vdW-DF2": [1.52, 1.52, 2.3, 5.0, 6.9], "r²SCAN+rVV10": [1.43, 1.43, 3.2, 5.8, 7.5], "optB88-vdW": [1.57, 1.57, 1.6, 4.5, 6.5], "RPBE": [0.61, 0.61, 11.9, 13.0, 13.1], "log10_prefactor": 18.3}, {"step": "1/5 RuAl6(s) → 1/5 RuAl(s) + Al*", "reaction_energy_eV": {"rev-vdW-DF2": 0.96, "r²SCAN+rVV10": 1.25, "optB88-vdW": 0.89, "RPBE": 0.92}}, {"step": "2 H* → H2*", "times": "1/2", "rev-vdW-DF2": [0.34, 1.19, 0.7, 2.8, 4.3], "r²SCAN+rVV10": [0.15, 1.0, 2.8, 4.5, 5.8], "optB88-vdW": [0.44, 1.35, -1.0, 1.4, 3.2], "RPBE": [0.33, 1.31, -0.6, 1.8, 3.5], "bonds_at_the_saddle": "H–H 1.11 Å", "log10_prefactor": 13.3}, {"step": "H2* → H2(g)", "times": "1/2", "rev-vdW-DF2": [0.05, 0.05, 11.7, 11.7, 11.6], "r²SCAN+rVV10": [0.04, 0.04, 11.8, 11.7, 11.6], "optB88-vdW": [0.06, 0.06, 11.6, 11.6, 11.5], "RPBE": [-0.01, 0.0, 12.3, 12.1, 12.0], "log10_prefactor": 12.1}, {"step": "Ru* → Ru(s)", "reaction_energy_eV": {"rev-vdW-DF2": -1.54, "r²SCAN+rVV10": -1.83, "optB88-vdW": -1.37, "RPBE": -1.11}}, {"step": "Ru(s) + Al* → RuAl(s)", "reaction_energy_eV": {"rev-vdW-DF2": -2.03, "r²SCAN+rVV10": -2.45, "optB88-vdW": -1.98, "RPBE": -2.0}}]}, {"dose": "Al(N(CH3)2)3", "sum": "1/5 RuAl(s) + 1/2 [Al(N(CH3)2)3]2(g) + cyclo[CCCHCHCH]* → 1/5 RuAl6(s) + CpH(g) + 3 CH3NCH2(g)", "steps": [{"step": "[Al(N(CH3)2)3]2(g) → 2 Al(N(CH3)2)3*", "times": "1/2", "rev-vdW-DF2": [-4.02, 0.0, 4.7, 4.6, 4.3], "r²SCAN+rVV10": [-4.12, 0.0, 4.7, 4.6, 4.5], "optB88-vdW": [-4.07, 0.0, 4.7, 4.6, 4.5], "RPBE": [-1.45, 0.0, -0.3, -1.7, -2.7]}, {"step": "Al(N(CH3)2)3* → Al(N(CH3)2)2* + N(CH3)2*", "rev-vdW-DF2": [0.3, 0.8, 5.1, 6.5, 7.5], "r²SCAN+rVV10": [0.52, 0.93, 3.7, 5.4, 6.6], "optB88-vdW": [0.36, 0.78, 5.2, 6.6, 7.6], "RPBE": [0.12, 0.64, 6.7, 7.9, 8.7], "bonds_at_the_saddle": "Al–N 3.14 Å", "log10_prefactor": 13.5}, {"step": "Al(N(CH3)2)2* → Al(N(CH3)2)* + N(CH3)2*", "rev-vdW-DF2": [0.53, 0.94, 3.6, 5.3, 6.5], "r²SCAN+rVV10": [0.81, 1.16, 1.3, 3.4, 4.9], "optB88-vdW": [0.52, 0.92, 3.8, 5.5, 6.6], "RPBE": [0.42, 0.98, 3.2, 5.0, 6.2], "bonds_at_the_saddle": "Al–N 3.14 Å", "log10_prefactor": 13.6}, {"step": "Al(N(CH3)2)* → Al* + N(CH3)2*", "rev-vdW-DF2": [0.43, 0.9, 4.3, 5.9, 7.0], "r²SCAN+rVV10": [0.58, 1.13, 1.7, 3.8, 5.2], "optB88-vdW": [0.41, 0.83, 5.0, 6.5, 7.5], "RPBE": [0.29, 0.84, 4.9, 6.4, 7.4], "bonds_at_the_saddle": "Al–N 3.46 Å", "log10_prefactor": 13.7}, {"step": "N(CH3)2* → CH3NCH2* + H*", "times": "3", "rev-vdW-DF2": [0.45, 2.4, 4.3, 5.7], "r²SCAN+rVV10": [0.68, 1.28, 1.3, 3.5, 5.0], "optB88-vdW": [0.35, 1.17, 2.5, 4.5, 5.8], "RPBE": [0.45, 1.16, 2.6, 4.5, 5.9], "bonds_at_the_saddle": "C–H 1.85 Å", "log10_prefactor": 14.7}, {"step": "cyclo[CCCHCHCH]* + H* → cyclo[CCHCHCHCH]*", "rev-vdW-DF2": [0.01, 1.64, -3.9, -0.9, 1.2], "r²SCAN+rVV10": [-0.02, 1.59, -3.4, -0.5, 1.6], "optB88-vdW": [0.06, 1.75, -5.1, -1.9, 0.4], "RPBE": [-0.09, 1.79, -5.5, -2.2, 0.1], "bonds_at_the_saddle": "C–H 1.83 Å", "log10_prefactor": 13.5}, {"step": "cyclo[CCHCHCHCH]* + H* → (Cp)*", "rev-vdW-DF2": [-0.4, 1.23, -0.2, 2.1, 3.7], "r²SCAN+rVV10": [-0.59, 1.09, 1.4, 3.4, 4.8], "optB88-vdW": [-0.32, 1.34, -1.3, 1.2, 2.9], "RPBE": [-0.44, 0.4, 2.6, 4.1], "bonds_at_the_saddle": "C–H 1.29 Å", "log10_prefactor": 13.0}, {"step": "(Cp)* + H* → CpH*", "values": "as above"}, {"step": "CpH* → CpH(g)", "values": "as above"}, {"step": "CH3NCH2* → CH3NCH2(g)", "times": "3", "rev-vdW-DF2": [1.63, 1.63, 1.0, 3.9, 5.9], "r²SCAN+rVV10": [1.56, 1.56, 1.7, 4.5, 6.4], "optB88-vdW": [1.72, 1.72, 0.0, 3.1, 5.2], "RPBE": [0.91, 0.91, 8.7, 10.2, 11.3], "log10_prefactor": 18.2}, {"step": "1/5 RuAl(s) + Al* → 1/5 RuAl6(s)", "reaction_energy_eV": {"rev-vdW-DF2": -0.96, "r²SCAN+rVV10": -1.25, "optB88-vdW": -0.89, "RPBE": -0.92}}]}]}, "competing_reactions": {"fastest_steps_of_each_reactant_and_ligand": {"RuCp2*": [{"step": "RuCp2* → RuCp2(g)", "rev-vdW-DF2": [0.54, 0.54, 10.8, 11.6, 12.1], "r²SCAN+rVV10": [0.59, 0.59, 10.2, 11.1, 11.7], "optB88-vdW": [0.62, 0.62, 9.9, 10.8, 11.5], "RPBE": [-0.17, 0.0, 13.0, 13.1, 13.1], "log10_prefactor": 16.3}, {"step": "RuCp2* → Ru(cyclo[CCHCHCHCH])(Cp)* + H*", "values": "as above"}, {"step": "RuCp2* → Ru(Cp)* + (Cp)*", "rev-vdW-DF2": [-1.9, 1.72, -4.8, -1.9, 0.1], "r²SCAN+rVV10": [-1.6, 1.97, -7.5, -4.1, -1.8], "optB88-vdW": [-1.99, 1.66, -4.1, -1.4, 0.6], "RPBE": [2.08, -8.6, -5.1, -2.5], "bonds_at_the_saddle": "Ru–C 2.24 Å", "log10_prefactor": 13.2}], "Al(N(CH3)2)3*": [{"step": "Al(N(CH3)2)3* → Al(N(CH3)2)2* + N(CH3)2*", "values": "as above"}, {"step": "Al(N(CH3)2)3* → Al(N(CH3)2)3(g)", "rev-vdW-DF2": [2.96, 2.96, -10.9, -5.5, -1.8], "r²SCAN+rVV10": [3.12, 3.12, -12.6, -6.9, -3.0], "optB88-vdW": [3.05, 3.05, -11.9, -6.4, -2.5], "RPBE": [1.15, 1.15, 8.4, 10.4, 11.7], "log10_prefactor": 20.5}], "H2*": [{"step": "H2* → H2(g)", "values": "as above"}, {"step": "H2* → 2 H*", "rev-vdW-DF2": [-0.34, 0.86, 1.5, 2.9, 3.9], "r²SCAN+rVV10": [-0.15, 0.84, 1.6, 3.0, 4.0], "optB88-vdW": [-0.44, 0.91, 0.9, 2.4, 3.4], "RPBE": [-0.33, 0.98, 0.2, 1.8, 3.0], "bonds_at_the_saddle": "H–H 1.11 Å", "log10_prefactor": 10.4}], "(Cp)*": [{"step": "(Cp)* → cyclo[CCHCHCHCH]* + H*", "rev-vdW-DF2": [0.4, 1.64, -3.7, -0.9, 1.0], "r²SCAN+rVV10": [0.59, 1.67, -4.1, -1.3, 0.7], "optB88-vdW": [0.32, 1.67, -4.0, -1.2, 0.8], "RPBE": [0.44, 1.62, -3.6, -0.8, 1.1], "bonds_at_the_saddle": "C–H 1.29 Å", "log10_prefactor": 13.4}], "N(CH3)2*": [{"step": "N(CH3)2* → CH3NCH2* + H*", "values": "as above"}]}, "the_precursor_alone": {"about": "One dose and purge of the precursor on the clean face at 400 °C, in rev-vdW-DF2's simulation.", "gases_given_off_less_taken_up_per_nm2": {"RuCp2(g)": -0.1, "H2(g)": 0.097, "CpH(g)": 0.073}, "left_on_each_nm2": {"cyclo[CCCHCHCH]*": 0.13}, "one_of_its_routes": "RuCp2(g) → Ru(s) + CpH(g) + cyclo[CCCHCHCH]* + 1/2 H2(g)", "steps": [{"step": "RuCp2(g) → RuCp2*", "values": "as above"}, {"step": "RuCp2* → Ru(cyclo[CCHCHCHCH])(Cp)* + H*", "values": "as above"}, {"step": "Ru(cyclo[CCHCHCHCH])(Cp)* → Ru(Cp)* + cyclo[CCHCHCHCH]*", "values": "as above"}, {"step": "Ru(Cp)* → Ru* + (Cp)*", "values": "as above"}, {"step": "cyclo[CCHCHCHCH]* → cyclo[CCCHCHCH]* + H*", "values": "as above"}, {"step": "(Cp)* + H* → CpH*", "values": "as above"}, {"step": "CpH* → CpH(g)", "values": "as above"}, {"step": "2 H* → H2*", "times": "1/2", "values": "as above"}, {"step": "H2* → H2(g)", "times": "1/2", "values": "as above"}, {"step": "Ru* → Ru(s)", "values": "as above"}]}, "by_thermodynamics": {"about": "Each reactant's most favourable overall reaction by itself or with the film, whatever its rate, among the calculated solids and this network's gases, by rev-vdW-DF2's free energy at 300 °C.", "RuCp2": {"reaction": "RuCp2(g) → Ru(s) + 15/2 C(s) + 5/2 CH4(g)", "electronic energy, and free energy at 200, 300 and 400 °C with each gas at 1 bar, in eV": {"rev-vdW-DF2": [-4.56, -5.42, -5.58, -5.74], "r²SCAN+rVV10": [-4.64, -5.5, -5.66, -5.82], "optB88-vdW": [-4.73, -5.59, -5.76, -5.91], "RPBE": [-3.37, -4.23, -4.39, -4.54]}, "agreement": "The functionals agree on the sign at 300 °C, where they differ by up to 1.37 eV, or 26% of its mean size."}, "Al(N(CH3)2)3": {"reaction": "4 RuAl(s) + [Al(N(CH3)2)3]2(g) → 6 AlN(s) + 4 Ru(s) + 3 C(s) + 9 CH4(g)", "electronic energy, and free energy at 200, 300 and 400 °C with each gas at 1 bar, in eV": {"rev-vdW-DF2": [-13.65, -18.98, -19.92, -20.84], "r²SCAN+rVV10": [-14.42, -19.75, -20.69, -21.61], "optB88-vdW": [-14.43, -19.76, -20.7, -21.62], "RPBE": [-12.83, -18.16, -19.1, -20.02]}, "agreement": "The functionals agree on the sign at 300 °C, where they differ by up to 1.60 eV, or 8% of its mean size."}, "H2": "none"}, "decomposition_in_the_gas": {"method": "Single points in Gaussian bases in our DFT code, on PBE0-D3(BJ) structures, for the single steps that a search with the learned potential OrbMol-v2 found likeliest. Saddles have transition-state theory's rates, and bonds that break without one a ceiling, from rejoining at every collision. The rates are for 10 Pa of the vapour in 100 Pa of N2, and are forward ones alone, so less is lost where the products rejoin. Surfaces, chains and routes of several steps aren't counted, and can be far faster. Against 5 measured rates of silanes' and aluminium alkyls' eliminations at high pressure, the rates were off by a mean factor of 18.1 in ωB97M-V, 19.8 in PBE0-D3(BJ) and 86.0 in r²SCAN-D4. As free-energy barriers, in ωB97M-V, 8 differences between them of over 0.2 eV (0.68 on average) were 29% off, and 100% had the right sign. So ωB97M-V missed our pass mark (tenfold, with differences under 50% off and 85% right in sign). No transition metal's rate was checked, nor the slowing at low pressure. These rates aren't in the simulation.", "RuCp2": {"fastest_at_400_°C": "RuCp2 → Ru(cyclo[CCHCHCHCH])Cp + H", "log10 of a ceiling on the calculated channels' forward rate per second at 200, 300 and 400 °C": {"ωB97M-V": [-35.8, -26.4, -19.7], "PBE0-D3(BJ)": [-33.4, -24.4, -18.0], "r²SCAN-D4": [-32.1, -23.3, -17.1], "ωB97M(2)": [-35.1, -25.8, -19.2], "CCSD(T)": [-34.8, -25.5, -19.0]}}, "Al(N(CH3)2)3": {"fastest_at_400_°C": "Al(N(CH3)2)3 → AlH(N(CH3)2)2 + CH3NCH2", "doubts": ["These are the rates of the route through single Al(N(CH3)2)3 alone, and neither the vapour's rate nor a ceiling on it: at 300 °C it's mostly oligomers, which may decompose far faster by themselves.", "Some of these results are doubtful; see the notes after them."], "log10 of the calculated channels' forward rate per second at 200, 300 and 400 °C": {"ωB97M-V": [-10.5, -5.0, -1.2], "PBE0-D3(BJ)": [-9.6, -4.3, -0.5], "r²SCAN-D4": [-8.3, -3.2, 0.4], "ωB97M(2)": [-10.5, -5.0, -1.2], "CCSD(T)": [-10.8, -5.3, -1.4]}, "notes_on_the_results": {"doubts": ["The splitting of Al2(N(CH3)2)6 isn't counted as decomposition. In ωB97M-V, under 0.1% of the formula units in 10 Pa are single Al(N(CH3)2)3 at 100 °C, and 16.8% at 400 °C. The total lacks their reactions with each other, and the oligomers' own channels."]}}, "H2": {"fastest_at_400_°C": "H2 → 2 H", "log10 of a ceiling on the calculated channels' forward rate per second at 200, 300 and 400 °C": {"ωB97M-V": [-39.8, -31.6, -25.8], "PBE0-D3(BJ)": [-38.0, -30.1, -24.5], "r²SCAN-D4": [-39.4, -31.3, -25.6], "ωB97M(2)": [-39.8, -31.6, -25.8], "CCSD(T)": [-40.2, -31.9, -26.1]}}}}, "simulated_growth": {"about": "Simulated every 25 °C. Growth is the metal's atoms a nm² in the last cycle, and counts from 0.15. It's unlimited, as in chemical vapour deposition, if it's over 30 or if a dose of the precursor by itself still deposits over a quarter as much after 200 to 1,900 s of it, on the shared steps, which lack any traps or routes that this cycle's add. That deposit may then still be changing, by tenfold or more. What one reactant deposits otherwise is named at about that share, and etching is a net loss of the metal. Such rates assume an endless supply of gas. Self-limited growth needn't be saturated, since the cycle may clear the residues that stop a reactant by itself. A window is where growth is self-limited, the metal's share of the deposit is within 9 at.% of the film's, the precursor doesn't go on depositing with its residues, and no foreign solid is named. One is named only if it's favoured at the end of every dose (in unlimited growth, of the precursor's), among the elements and the incomplete set of compounds, nearly all binary, that were calculated. The face also has to hold over one atom a nm² of each of its foreign elements, even if only in whole ligands, so a solid may be favoured within a window too. Of several, the one that gains most for each of its atoms is named, though another may be more stable. All four functionals put every checked deposition from a halide, a carbonyl or RuO4 too far uphill, by about half of its enthalpy's mean size, so a lack of growth, or etching, may be false even where they agree.", "doubt": "The precursor's carbon has no sink in the model's main runs, so any that stays shuts the face, and limits the growth by assumption. A lack of deposition by the precursor alone, or a window's upper end, is therefore no sign that it's stable. In the other limit, if its carbon can also become graphite with no barrier, which may be too easy, the precursor alone first goes on depositing at 525 °C in rev-vdW-DF2. Only bare C atoms and chains become graphite, so any other fragments can jam the face, and delay that by over 100 K.", "rev-vdW-DF2": {"outcomes": {"50 to 150 °C": "no growth of RuAl, with solid C favoured", "175 to 200 °C": "no growth of RuAl, with solid AlN favoured", "225 °C": "no growth of RuAl, with solid AlN favoured; the co-reactant by itself, from the clean face, goes on depositing its own metal", "250 °C": "the cycles deposit an excess of the co-reactant's metal, with solid AlN favoured; the co-reactant by itself, from the clean face, goes on depositing its own metal", "275 to 400 °C": "the cycles deposit an excess of the co-reactant's metal, with solid C favoured; the co-reactant by itself, from the clean face, goes on depositing its own metal", "425 °C": "the cycles deposit an excess of the co-reactant's metal; the co-reactant by itself, from the clean face, goes on depositing its own metal", "450 to 650 °C": "the cycles deposit an excess of the co-reactant's metal, off the film's composition; the co-reactant by itself, from the clean face, goes on depositing its own metal"}, "°C": [100, 150, 200, 250, 300, 350, 400], "Ru in a cycle": [0, 0, 0, 0, 0, 0, 0.02], "Al in a cycle": [0, 0.059, 0.13, 2.5, 11, 120, 2400], "Ru from the precursor alone, with no sink for its carbon": [0, 0, 0.011, 0.01, 0.012, 0, 0], "Ru from the precursor alone, if its residues can form solids, and its carbon graphite, with no barrier": [0, 0, 0.011, 0.01, 0.012, 0, 0], "atoms from Al(N(CH3)2)3 alone, in one dose after a long exposure of the clean face": [0, 0.089, 0.08, 0.22, 10, 120, 2400], "still_changing_in_the_last_cycle": "150, 200 and 250 to 275 °C", "C left in broken ligands by its first dose": [0, 0.011, 0.031, 0.075, 0.17, 0.35, 0.67], "at_225_°C_where_the_cycles_give_no_growth": {"left_on_each_nm2": {"Al*": 7.7, "CH3*": 5.2, "AlH(N(CH3)2)2*": 1.5, "H*": 0.4}, "most_limiting_step": "CH3* + H* → CH4*, in the dose and purge of H2. Its barrier on the bare face is 1.46 eV. Made ten times faster both ways, it raises the growth a few cycles later from 2.9e-05 to 6.1e-05, the most of 3 tried that pile up no residue. Over the last 20 of 200 more cycles the mean growth is 6.2e-05 with that haste, and 2.9e-05 without."}}, "r²SCAN+rVV10": {"outcomes": {"50 to 225 °C": "no growth of RuAl, with solid C favoured", "250 to 300 °C": "no growth of RuAl, with solid AlN favoured", "325 °C": "the cycles deposit an excess of the co-reactant's metal, with solid AlN favoured", "350 to 550 °C": "the cycles deposit an excess of the co-reactant's metal, with solid C favoured; the co-reactant by itself, from the clean face, goes on depositing its own metal", "575 to 625 °C": "the cycles deposit an excess of the co-reactant's metal, off the film's composition, with solid C favoured; the co-reactant by itself, from the clean face, goes on depositing its own metal", "650 °C": "the cycles deposit an excess of the co-reactant's metal, off the film's composition; the co-reactant by itself, from the clean face, goes on depositing its own metal"}, "°C": [100, 150, 200, 250, 300, 350, 400], "Ru in a cycle": [0, 0, 0, 0, 0, 0, 0.014], "Al in a cycle": [0, 0, 0.043, 0.019, 0.072, 2.4, 5.1], "Ru from the precursor alone, with no sink for its carbon": [0, 0, 0, 0, 0.022, 0.014, 0], "Ru from the precursor alone, if its residues can form solids, and its carbon graphite, with no barrier": [0, 0, 0, 0, 0.022, 0.014, 0], "atoms from Al(N(CH3)2)3 alone, in one dose after a long exposure of the clean face": [0, 0, 0.0089, 0.013, 0.011, 0.24, 5.1], "still_changing_in_the_last_cycle": "225 and 300 °C", "C left in broken ligands by its first dose": [0, 0.0082, 0.024, 0.058, 0.11, 0.25, 0.49], "at_300_°C_where_the_cycles_give_no_growth": {"left_on_each_nm2": {"Al*": 5.2, "cyclo[CCCHCHCH]*": 2.8, "AlH(N(CH3)2)2*": 2.0, "N*": 0.075}, "most_limiting_step": "cyclo[CCHCHCHCH]* + H* → (Cp)*, in the dose and purge of H2. Its barrier on the bare face is 1.09 eV. Made ten times faster both ways, it raises the growth a few cycles later from 5.7e-06 to 6.9e-05, the most of 12 tried that pile up no residue. Over the last 20 of 200 more cycles the mean growth is 0.00016 with that haste, and 5.7e-06 without."}}, "optB88-vdW": {"outcomes": {"50 to 125 °C": "no growth of RuAl, with solid C favoured", "150 to 200 °C": "no growth of RuAl, with solid AlN favoured", "225 °C": "no growth of RuAl, with solid AlN favoured; the co-reactant by itself, from the clean face, goes on depositing its own metal", "250 to 275 °C": "the cycles deposit an excess of the co-reactant's metal, with solid AlN favoured; the co-reactant by itself, from the clean face, goes on depositing its own metal", "300 to 400 °C": "the cycles deposit an excess of the co-reactant's metal, with solid C favoured; the co-reactant by itself, from the clean face, goes on depositing its own metal", "425 to 650 °C": "the cycles deposit an excess of the co-reactant's metal, off the film's composition; the co-reactant by itself, from the clean face, goes on depositing its own metal"}, "°C": [100, 150, 200, 250, 300, 350, 400], "Ru in a cycle": [0, 0, 0, 0, 0, 0.0051, 0.14], "Al in a cycle": [0, 0.062, 0.044, 1.2, 33, 460, 4100], "Ru from the precursor alone, with no sink for its carbon": [0, 0.017, 0.01, 0.022, 0, 0, 0], "Ru from the precursor alone, if its residues can form solids, and its carbon graphite, with no barrier": [0, 0.017, 0.01, 0.022, 0, 0, 0], "atoms from Al(N(CH3)2)3 alone, in one dose after a long exposure of the clean face": [0, 0.016, 0.049, 1.1, 32, 450, 4100], "still_changing_in_the_last_cycle": "175 to 200 °C", "C left in broken ligands by its first dose": [0.026, 0.071, 0.16, 0.34, 0.61, 1.0, 1.8], "at_225_°C_where_the_cycles_give_no_growth": {"left_on_each_nm2": {"Al*": 8.7, "CH3*": 5.5, "AlH(N(CH3)2)2*": 1.9, "H*": 0.45}, "most_limiting_step": "CH3* → CH3(g), in the dose and purge of Al(N(CH3)2)3. Its barrier on the bare face is 2.38 eV. Made ten times faster both ways, it raises the growth a few cycles later from 3.4e-06 to 6.1e-05, the most of 53 tried that pile up no residue. Over the last 20 of 200 more cycles the mean growth is 6.2e-05 with that haste, and 3.4e-06 without."}}, "RPBE": {"outcomes": {"50 to 150 °C": "no growth of RuAl, with solid C favoured", "175 to 225 °C": "no growth of RuAl; the co-reactant by itself, from the clean face, goes on depositing its own metal", "250 to 650 °C": "the cycles deposit an excess of the co-reactant's metal; the co-reactant by itself, from the clean face, goes on depositing its own metal"}, "°C": [100, 150, 200, 250, 300, 350, 400], "Ru in a cycle": [0, 0, 0, 0, 0, 0, 0], "Al in a cycle": [0, 0.048, 0.22, 1.4, 11, 39, 39], "Ru from the precursor alone, with no sink for its carbon": [0, 0, 0, 0, 0, 0, 0], "Ru from the precursor alone, if its residues can form solids, and its carbon graphite, with no barrier": [0, 0, 0, 0, 0, 0, 0], "atoms from Al(N(CH3)2)3 alone, in one dose after a long exposure of the clean face": [0, 0.043, 0.2, 1.3, 11, 39, 39], "still_changing_in_the_last_cycle": "150 to 200 °C", "C left in broken ligands by its first dose": [0, 0, 0, 0, 0, 0, 0], "at_225_°C_where_the_cycles_give_no_growth": {"left_on_each_nm2": {"Al*": 5.4, "H*": 0.38}}}, "rev-vdW-DF2, if every adsorbate crowds every other": {"50 to 175 °C": "no growth of RuAl, with solid C favoured", "200 to 225 °C": "no growth of RuAl, with solid AlN favoured", "250 °C": "the cycles deposit an excess of the co-reactant's metal, with solid C favoured; the co-reactant by itself, from the clean face, goes on depositing its own metal", "275 °C": "the cycles deposit an excess of the co-reactant's metal; the co-reactant by itself, from the clean face, goes on depositing its own metal", "300 to 425 °C": "the cycles deposit an excess of the co-reactant's metal, with solid C favoured; the co-reactant by itself, from the clean face, goes on depositing its own metal", "450 to 650 °C": "the cycles deposit an excess of the co-reactant's metal; the co-reactant by itself, from the clean face, goes on depositing its own metal"}}, "one_simulated_cycle": {"about": "Cycle 8 of rev-vdW-DF2's simulation at 400 °C, on each nm². Only the largest amounts are given.", "doses": [{"dose": "RuCp2", "gases_given_off_less_taken_up": {"H2(g)": 0.022, "RuCp2(g)": -0.02, "AlCp(g)": 0.013, "CpH(g)": 0.0051}, "left_after_its_purge": {"Al*": 8.5, "cyclo[CCCHCHCH]*": 2.6}, "change_in_solids": {"Al(s)": -0.064}}, {"dose": "Al(N(CH3)2)3", "gases_given_off_less_taken_up": {"CH3NCH2(g)": 260000, "AlH(N(CH3)2)2(g)": 260000, "[Al(N(CH3)2)3]2(g)": -100000, "Al(N(CH3)2)3(g)": -54000, "HN(CH3)2(g)": 3400, "AlH2(N(CH3)2)(g)": 2200, "CH2NH(g)": 150}, "left_after_its_purge": {"Al*": 8.6, "cyclo[CCCHCHCH]*": 2.6, "CH3*": 0.11}, "change_in_solids": {"Al(s)": 2400}}, {"dose": "H2", "gases_given_off_less_taken_up": {"CH3(g)": 0.057, "CH4(g)": 0.025, "H2(g)": -0.019, "CpH(g)": 0.011, "AlCp(g)": 0.007, "C2H2(g)": 0.006}, "left_after_its_purge": {"Al*": 8.6, "cyclo[CCCHCHCH]*": 2.6}, "change_in_solids": {}}]}, "simulated_window_up_to_400_°C": {"rev-vdW-DF2": "none", "r²SCAN+rVV10": "none", "optB88-vdW": "none", "RPBE": "none", "agreement": "No functional has one.", "rev-vdW-DF2, if every adsorbate crowds every other": "none"}}